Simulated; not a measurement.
{"formula": "HfZr2O", "space_group": "Pnna", "property": "optical response and colour of a metal", "method": {"name": "r²SCAN", "program": "dft", "known_error": "In our tests on 21 metals, its reflectance near 633 nm missed the measured one by 4 percentage points in the median, but by 19 to 28 in copper, TiN and AuAl₂, and in an earlier test by 38 in VN."}, "notes": ["The spectrum is that of independent particles, without local fields or spin–orbit coupling. The free electrons' damping isn't calculated, but taken as 0.1 eV. The transitions between bands are smeared by 0.1 eV, and their lifetimes, which would smooth peaks and dips, are left out.", "A reflectance is a flat surface's at normal incidence, and the colour is that of its mirror reflection in daylight. They and ε are means over polarisations. The film is free-standing and has that mean ε, and the sunlight is AM1.5G. The sphere is far smaller than the wavelength, and a value for a range is a mean over photon energy.", "The lowest plasmon is taken as the first energy at which ε₁ rises through zero with an ε₂ under 2, or under 5 if that zero is sharp. The strongest peak of energy loss can lie far higher. Over 8 eV ε₁ often grazes zero, so the plasmon can be many eV wide, and another zero could have counted. Its energy hasn't been tested against measurement."], "structure": {"cell": {"a": 5.652, "b": 5.163, "c": 9.758}, "sites": [["Hf", "4d", 0.0965, 0.25, 0.25], ["Zr", "8e", 0.0798, 0.2448, 0.583], ["O", "4c", 0.25, 0, 0.0829]], "relaxed_in": "r²SCAN", "starting_structure": "a calculated one from the Alexandria database"}, "values": {"unscreened_plasma_energy_of_free_electrons_eV": 2.88, "least_unscreened_plasma_energy_over_polarisations_eV": 1.46, "polarisation_of_plasmon_and_onset": "along b", "lowest_plasmon_eV": 15.89, "interband_onset_eV": null, "reflectance_percent": {"450 nm": 48, "550 nm": 52, "633 nm": 51, "650 nm": 52}, "permittivity_at_633_nm": {"ε1": 3.7, "ε2": 20}, "interband_ε2": {"0.5 eV": 29, "0.75 eV": 25, "1 eV": 28, "1.25 eV": 28, "1.5 eV": 25, "2 eV": 20, "3 eV": 14, "5 eV": 7.7}, "colour_CIELAB": {"L*": 77, "a*": -2, "b*": 3, "C*": 3}, "sunlight_absorbed_by_an_opaque_piece_percent": 47, "daylight_through_a_10_nm_film_percent": 23, "width_of_hyperbolic_range_eV": 0.01, "absorption_of_a_small_sphere_in_water_um2_per_um3": {"400 to 700 nm": 15, "700 to 1350 nm": 4.6}, "mean_interband_ε2_from_800_to_2500_nm": 27}, "ground_state": {"method": "r²SCAN", "program": "dft", "energy_above_hull_meV_per_atom": 21, "magnetic_order": "none"}, "notes_on_the_results": {"notes": ["The free electrons' plasma energy is 2.88 eV (1.5 along a, 4.3 along b and 2.1 along c). The plasmon is given for light polarised along b, where the crystal conducts best. That polarisation's ε₁ first rises through zero at 0.90 eV, but with an ε₂ of 30 that is too damped to count as a plasmon. The lowest zero that is sharp, or has little loss, is the plasmon at 15.89 eV.", "For light polarised along b, the ε₂ of the transitions between bands is already over 1 at 0.3 eV, the lowest energy that is looked at, so no onset is given. A clear window, in which it stays under 1 just above the plasmon, is looked for only where the plasmon lies under 5 eV.", "At 633 nm, by axis, ε is 5.7 + 20i along a, −0.81 + 21i along b and 6.1 + 19i along c. Depending on the polarisation, it reflects 50% along a, 55% along b and 49% along c, a contrast of 6 points.", "The absorption of a small sphere of it in water has no strong, clear peak between 0.5 and 5 eV, but rises to 67 μm² per μm³ by 5 eV. The sphere's plasmon needs ε₁ near −3.5 and a small ε₂.", "From 1.68 eV to 4.29 eV, ε₁ is negative for one polarisation and positive for another, and that is the widest of several such stretches. But to count as hyperbolic it has to be larger in size than ε₂ in both, and no such range is 0.05 eV wide. Within that stretch it comes nearest at 2.34 eV, where ε is 4.7 + 18i along a, −4.8 + 18i along b and 3.6 + 19i along c."]}, "run_times": {"this_property": ["r²SCAN single point with independent-particle optics (16 atoms, 216 k-points, 144 empty bands): 57 min on 16 vCPUs (AMD EPYC)."]}}